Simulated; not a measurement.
{"formula": "Rb2NaGaBi2", "space_group": "Ibam", "property": "orbital make-up of the electronic states", "method": {"name": "r²SCAN+rVV10, with Löwdin's projections of the states", "program": "our DFT code", "known_error": "In our tests on 61 crystals, our DFT code and VASP agreed within 0.05 eV on a centre and 1 point on a share nine times in ten, but another choice of orbitals often changes a share by 10 to 60% of itself, and typically moves a centre by 0.1 eV, or by 0.3 for an early metal's d and 0.7 for a metal's p."}, "notes": ["Our DFT code projects the states on free atoms' orbitals, made orthogonal by Löwdin's method, and our own script averages over energy, so counts and shares are approximate.", "A shell's centre is the mean energy of the middle 80% of its filled states, over all its element's atoms, and its marks are the means around their 10% and 90% points. Its count includes its share of the bonds, so a formally empty shell has one too.", "Energies are from the valence-band top, and states are counted down to −17 eV. A shell may have gaps between its marks, so its centre is a mean and needn't be a level. Weight in a distant band can pull a mark far out, and the centre too.", "The shares of the highest filled and the lowest empty state are means over any states that are degenerate with them. Those within 0.3 eV can differ, since a flatter band nearby can outweigh that state.", "The rest of the states lies in shells that aren't named, such as most elements' outer s, or in no orbital, as between the atoms. At the lowest empty state it is so large that the named shells are a poor description. Most metals' empty p shells aren't projected on, so their neighbours' counts and shares take in part of that weight.", "These states are calculated without spin–orbit coupling, which would split Bi 6p and Rb 4p, and could mix or swap the make-up of the band edges.", "The remaining notes are on the crystal's structure and ground state.", "The ground state's two gaps alone don't show whether spin–orbit coupling has inverted the bands.", "Without spin–orbit coupling, the gap in r²SCAN+rVV10 of a compound of Pb, Bi or Po can be far wider than the real one, as it is in PbTe and Bi₂Te₃.", "With spin–orbit coupling a gap in r²SCAN+rVV10 is usually too narrow, unless the bands are inverted, so it needn't be nearer the real one than the gap without."], "values": {"filled_shells": {"Rb 4p": {"electrons_per_atom": 6.0, "centre_eV": -12.24, "lower_mark_eV": -12.4, "upper_mark_eV": -12.1}, "Ga 4s": {"electrons_per_atom": 1.2, "centre_eV": -5.85, "lower_mark_eV": -10.3, "upper_mark_eV": -5.0}, "Ga 4p": {"electrons_per_atom": 1.9, "centre_eV": null, "lower_mark_eV": null, "upper_mark_eV": -1.1}, "Bi 6s": {"electrons_per_atom": 1.7, "centre_eV": -10.18, "lower_mark_eV": -11.0, "upper_mark_eV": -7.5}, "Bi 6p": {"electrons_per_atom": 4.1, "centre_eV": -1.34, "lower_mark_eV": -4.0, "upper_mark_eV": -0.3}}, "shares_within_0.3_eV_of_the_valence_band_top_percent": {"Bi 6p": 93, "Ga 4p": 1, "the rest": 5}, "shares_within_0.3_eV_of_the_conduction_band_bottom_percent": {"Bi 6p": 38, "Ga 4s": 27, "Ga 4p": 3, "Bi 6s": 2, "the rest": 30}, "shares_of_the_highest_filled_state_percent": {"Bi 6p": 97, "the rest": 3}, "shares_of_the_lowest_empty_state_percent": {"Bi 6s": 25, "Bi 6p": 11, "Ga 4s": 6, "the rest": 59}}, "structure": {"cell": {"a": 7.308, "b": 16.317, "c": 7.251}, "sites": [["Rb", "8j", 0.2364, 0.1673, 0], ["Na", "4a", 0, 0, 0.25], ["Ga", "4b", 0.5, 0, 0.25], ["Bi", "8j", 0.2077, 0.4037, 0]], "relaxed_in": "r²SCAN+rVV10", "starting_structure": "a calculated one, made by putting other elements into a structure from the Materials Project or the Crystallography Open Database and relaxing it with the learned potential PET-OMat"}, "ground_state": {"method": "r²SCAN+rVV10", "program": "our DFT code", "energy_above_hull_meV_per_atom": 0, "magnetic_order": "none"}, "notes_on_the_results": {"notes": ["Part of Ga 4p lies far down, among the s bands, which pull its lower mark down to −10.3 eV, and can pull its centre too, which comes out at −3.40 eV, so neither is given as a value.", "The highest energy at which Rb 4p holds most of the states is −12.13 eV, and the next band begins 1.05 eV above that."]}, "run_times": {"this_property": ["Our DFT code, r²SCAN+rVV10 single point with density of states (12 atoms, 5×5×5 k-mesh, 9×9×9 k-mesh for the density of states): 65 s on 16 vCPUs (Intel Xeon)."]}}